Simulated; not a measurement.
{"formula": "Sc6BiAs2P3", "space_group": "C2/m", "property": "Bader charges", "method": {"name": "r²SCAN, with Bader's analysis of the density", "program": "our DFT code", "known_error": "In our tests on over 100 crystals, our DFT code's and VASP's mean charges of an element differed by 0.01 e in the median, and by about 0.3 e at most, in perchlorates, where our DFT code's match a calculation with all the electrons."}, "notes": ["Sites are numbered by element in the order of the structure's list, and are given only where an element's atoms differ by 0.05 e or more.", "A Bader charge is not an oxidation state: in a salt it's usually smaller, and in an alloy it also counts how the atoms share the space.", "Our own script averages the atoms' charges, and gives any maximum of the density on a bond between two like atoms of a non-metal or metalloid to those atoms.", "Electrons between the atoms, as in an electride, count as an atom's unless the density has a maximum there.", "The values leave out spin–orbit coupling."], "structure": {"cell": {"a": 16.929, "b": 3.854, "c": 7.806, "beta": 103.59}, "sites": [["Sc", "4i", 0.167, 0, 0.5874], ["Sc", "4i", 0.1764, 0, 0.0847], ["Sc", "4i", 0.4987, 0, 0.2742], ["Bi", "2a", 0, 0, 0], ["As", "4i", 0.3329, 0, 0.6657], ["P", "2c", 0, 0, 0.5], ["P", "4i", 0.3346, 0, 0.1683]], "relaxed_in": "r²SCAN", "starting_structure": "a calculated one from the Alexandria database"}, "values": {"mean_charges_e": {"Sc": 1.67, "Bi": -1.31, "As": -1.67, "P": -1.78}, "charges_of_unlike_sites_e": {"Sc1": 1.7, "Sc2": 1.67, "Sc3": 1.63}, "mean_basin_volumes_Å3": {"Sc": 11.1, "Bi": 34.8, "As": 30.3, "P": 28.5}}, "ground_state": {"method": "r²SCAN", "program": "our DFT code", "energy_above_hull_meV_per_atom": 41, "magnetic_order": "none"}, "run_times": {"this_property": ["Our DFT code, r²SCAN single point with Bader charges (12 atoms, 405 k-points): 26 s on 16 vCPUs (Intel Xeon)."]}}